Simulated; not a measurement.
{"material": "amorphous P₂Ti₂O₉ on 4H-SiC", "family": "amorphous insulators on GaN and silicon carbide", "design": {"channel": "4H-SiC", "host": "P", "guest": "Ti", "share": 0.5, "nitrogen": 0}, "what": "one periodic stack of amorphous P₂Ti₂O₉ and 4H-SiC(0001), with two interfaces", "formula": "Ti16C120H24O84P16Si120", "method": "Quenched from the melt with the learned potential PET-MAD, and partly relaxed in r²SCAN with the channel's inner planes held. The barriers use this stack's line-up, HSE06 edges for the channel, and dielectric-dependent PBE0 edges for the vibrating glass. The channel is two mirrored halves, whose backs are capped with hydrogen and face each other across a gap.", "check_against_measurements": {"summary": "Barriers for holes were compared with 18 photoemission values from three groups, mostly of simple oxides on GaN. A change of insulator within one group's values was 0.63 eV off, against 1.03 eV for predicting no change, but among the metal oxides alone it was hardly better than predicting no change. Barriers for electrons failed the same check (1.6 eV off, no better than no change), and oxynitrides, the interface's own dipole and the other properties are unchecked.", "properties": {"barrier for holes": {"bar": "missed, with an error in a change of 0.63 eV, where 0.5 was allowed and predicting no change gives 1.03", "least_change_taken_as_resolved": "0.65 eV"}}, "failed": {"barrier for electrons": "an error in a change of 1.63 eV, against a bar of 0.50 and 1.60 for predicting no change"}}, "known_limit": "Against 12 measured cases on GaN and SiC, ten of this method's conduction edges were within about 0.8 eV, as often high as low. MgO's was about 3 eV too low, and that of an oxide of Al and Ti 1.5 eV too high. So a change in the barrier for electrons between insulators was no better than predicting none.", "caveats": ["By our own rule, a cell is partly crystallised if its cations' strongest Bragg peak is over half a perfect crystal's. Glassy ones have 0.15 to 0.4 of it, and some lie between.", "The hybrid's gaps of these glasses can miss those of real films by about 2 eV either way. Silica's is 9.9 eV against a measured 8.9 (Afanas'ev and Stesmans, 2000), and MgO's barriers on GaN are 2.3 eV for holes and 0.1 for electrons, against a measured 1.2 and 2.8 (Supardan and colleagues, 2019)."], "quench_ps": 14.1, "partly_crystallised": false, "strongest_bragg_peak_of_the_cations": 0.286, "barriers_ev": {"electrons": -0.085, "holes": 2.982}, "r2scan_gap_at_one_k_point_ev": 0.853, "largest_force_left_ev_angstrom": 0.251, "structure_from_learned_potential": {"lattice_angstrom": [[9.228, 5.328, 0.0], [-9.228, 5.328, 0.0], [0.0, 0.0, 47.775]], "sites_fractional": [["Si", 0.0015, 0.5077, 0.5743], ["Si", 0.1662, 0.832, 0.574], ["Si", 0.0017, 0.0071, 0.5728], ["Si", 0.1687, 0.3435, 0.5736], ["Si", 0.3386, 0.6707, 0.5744], ["Si", 0.3338, 0.1705, 0.5708], ["Si", 0.5002, 0.5043, 0.5721], ["Si", 0.6676, 0.8361, 0.573], ["Si", 0.4997, 0.0072, 0.573], ["Si", 0.664, 0.3353, 0.5727], ["Si", 0.8338, 0.6755, 0.5733], ["Si", 0.8351, 0.1664, 0.5741], ["C", 0.1702, 0.6689, 0.5606], ["C", 0.3312, 0.0009, 0.56], ["C", 0.1688, 0.1747, 0.5606], ["C", 0.3342, 0.5045, 0.5597], ["C", 0.5016, 0.8402, 0.5611], ["C", 0.5007, 0.337, 0.5592], ["C", 0.6671, 0.6704, 0.5594], ["C", 0.8332, 0.0014, 0.5598], ["C", 0.669, 0.1706, 0.5607], ["C", 0.8316, 0.5041, 0.5617], ["C", 0.0031, 0.8388, 0.5606], ["C", 0.9989, 0.3374, 0.5614], ["Si", 0.1676, 0.6668, 0.5212], ["Si", 0.3326, 0.9992, 0.5206], ["Si", 0.1669, 0.1684, 0.5207], ["Si", 0.3329, 0.5007, 0.5206], ["Si", 0.5, 0.8346, 0.5211], ["Si", 0.5004, 0.3342, 0.5202], ["Si", 0.667, 0.6675, 0.5205], ["Si", 0.8329, 0.9999, 0.5207], ["Si", 0.6673, 0.1671, 0.5209], ["Si", 0.8329, 0.5006, 0.5213], ["Si", 0.0005, 0.8342, 0.521], ["Si", 0.9999, 0.3342, 0.5213], ["C", 0.1667, 0.5, 0.5078], ["C", 0.3333, 0.8333, 0.5078], ["C", 0.1667, 1.0, 0.5078], ["C", 0.3333, 0.3333, 0.5078], ["C", 0.5, 0.6667, 0.5078], ["C", 0.5, 0.1667, 0.5078], ["C", 0.6667, 0.5, 0.5078], ["C", 0.8333, 0.8333, 0.5078], ["C", 0.6667, 1.0, 0.5078], ["C", 0.8333, 0.3333, 0.5078], ["C", 0.0, 0.6667, 0.5078], ["C", 0.0, 0.1667, 0.5078], ["Si", 0.1667, 0.5, 0.4682], ["Si", 0.3333, 0.8333, 0.4682], ["Si", 0.1667, 1.0, 0.4682], ["Si", 0.3333, 0.3333, 0.4682], ["Si", 0.5, 0.6667, 0.4682], ["Si", 0.5, 0.1667, 0.4682], ["Si", 0.6667, 0.5, 0.4682], ["Si", 0.8333, 0.8333, 0.4682], ["Si", 0.6667, 1.0, 0.4682], ["Si", 0.8333, 0.3333, 0.4682], ["Si", 0.0, 0.6667, 0.4682], ["Si", 0.0, 0.1667, 0.4682], ["C", 0.1667, 0.6667, 0.455], ["C", 0.3333, 0.0, 0.455], ["C", 0.1667, 0.1667, 0.455], ["C", 0.3333, 0.5, 0.455], ["C", 0.5, 0.8333, 0.455], ["C", 0.5, 0.3333, 0.455], ["C", 0.6667, 0.6667, 0.455], ["C", 0.8333, 0.0, 0.455], ["C", 0.6667, 0.1667, 0.455], ["C", 0.8333, 0.5, 0.455], ["C", 0.0, 0.8333, 0.455], ["C", 0.0, 0.3333, 0.455], ["Si", 0.1667, 0.6667, 0.4155], ["Si", 0.3333, 0.0, 0.4155], ["Si", 0.1667, 0.1667, 0.4155], ["Si", 0.3333, 0.5, 0.4155], ["Si", 0.5, 0.8333, 0.4155], ["Si", 0.5, 0.3333, 0.4155], ["Si", 0.6667, 0.6667, 0.4155], ["Si", 0.8333, 0.0, 0.4155], ["Si", 0.6667, 0.1667, 0.4155], ["Si", 0.8333, 0.5, 0.4155], ["Si", 0.0, 0.8333, 0.4155], ["Si", 0.0, 0.3333, 0.4155], ["C", 1.0, 0.5, 0.4024], ["C", 0.1667, 0.8333, 0.4024], ["C", 0.0, 0.0, 0.4024], ["C", 0.1667, 0.3333, 0.4024], ["C", 0.3333, 0.6667, 0.4024], ["C", 0.3333, 0.1667, 0.4024], ["C", 0.5, 0.5, 0.4024], ["C", 0.6667, 0.8333, 0.4024], ["C", 0.5, 1.0, 0.4024], ["C", 0.6667, 0.3333, 0.4024], ["C", 0.8333, 0.6667, 0.4024], ["C", 0.8333, 0.1667, 0.4024], ["Si", 1.0, 0.5, 0.3628], ["Si", 0.1667, 0.8333, 0.3628], ["Si", 0.0, 0.0, 0.3628], ["Si", 0.1667, 0.3333, 0.3628], ["Si", 0.3333, 0.6667, 0.3628], ["Si", 0.3333, 0.1667, 0.3628], ["Si", 0.5, 0.5, 0.3628], ["Si", 0.6667, 0.8333, 0.3628], ["Si", 0.5, 1.0, 0.3628], ["Si", 0.6667, 0.3333, 0.3628], ["Si", 0.8333, 0.6667, 0.3628], ["Si", 0.8333, 0.1667, 0.3628], ["C", 0.1667, 0.6667, 0.3496], ["C", 0.3333, 0.0, 0.3496], ["C", 0.1667, 0.1667, 0.3496], ["C", 0.3333, 0.5, 0.3496], ["C", 0.5, 0.8333, 0.3496], ["C", 0.5, 0.3333, 0.3496], ["C", 0.6667, 0.6667, 0.3496], ["C", 0.8333, 0.0, 0.3496], ["C", 0.6667, 0.1667, 0.3496], ["C", 0.8333, 0.5, 0.3496], ["C", 0.0, 0.8333, 0.3496], ["C", 0.0, 0.3333, 0.3496], ["H", 0.1667, 0.6667, 0.3272], ["H", 0.3333, 0.0, 0.3272], ["H", 0.1667, 0.1667, 0.3272], ["H", 0.3333, 0.5, 0.3272], ["H", 0.5, 0.8333, 0.3272], ["H", 0.5, 0.3333, 0.3272], ["H", 0.6667, 0.6667, 0.3272], ["H", 0.8333, 0.0, 0.3272], ["H", 0.6667, 0.1667, 0.3272], ["H", 0.8333, 0.5, 0.3272], ["H", 0.0, 0.8333, 0.3272], ["H", 0.0, 0.3333, 0.3272], ["Si", 0.9986, 0.499, 0.0018], ["Si", 0.159, 0.8287, 0.0017], ["Si", 0.9953, 0.9936, 0.9993], ["Si", 0.169, 0.3408, 0.9974], ["Si", 0.3349, 0.672, 0.0006], ["Si", 0.3295, 0.1617, 0.9976], ["Si", 0.5014, 0.5037, 0.9998], ["Si", 0.6675, 0.833, 0.0005], ["Si", 0.5055, 0.0111, 0.9967], ["Si", 0.6777, 0.3329, 0.0004], ["Si", 0.8303, 0.6663, 0.0014], ["Si", 0.8379, 0.1627, 0.9997], ["C", 0.1663, 0.6666, 0.0143], ["C", 0.3319, 0.9988, 0.0115], ["C", 0.1664, 0.1688, 0.0103], ["C", 0.3344, 0.5025, 0.0129], ["C", 0.5014, 0.8398, 0.0117], ["C", 0.5013, 0.3308, 0.0101], ["C", 0.6639, 0.6654, 0.0145], ["C", 0.8339, 0.9984, 0.014], ["C", 0.6713, 0.1653, 0.0135], ["C", 0.8344, 0.5017, 0.0142], ["C", 0.9977, 0.8321, 0.0148], ["C", 0.0012, 0.332, 0.013], ["Si", 0.1666, 0.6668, 0.0532], ["Si", 0.3335, 0.0002, 0.0519], ["Si", 0.1667, 0.1674, 0.0514], ["Si", 0.3333, 0.5004, 0.0524], ["Si", 0.5005, 0.8353, 0.0519], ["Si", 0.4999, 0.3326, 0.0516], ["Si", 0.6658, 0.6664, 0.0531], ["Si", 0.8334, 0.9998, 0.0528], ["Si", 0.6677, 0.1657, 0.0525], ["Si", 0.8334, 0.5002, 0.0531], ["Si", 0.9994, 0.8333, 0.0533], ["Si", 0.0002, 0.3325, 0.0525], ["C", 0.1667, 0.5, 0.0658], ["C", 0.3333, 0.8333, 0.0658], ["C", 0.1667, 1.0, 0.0658], ["C", 0.3333, 0.3333, 0.0658], ["C", 0.5, 0.6667, 0.0658], ["C", 0.5, 0.1667, 0.0658], ["C", 0.6667, 0.5, 0.0658], ["C", 0.8333, 0.8333, 0.0658], ["C", 0.6667, 1.0, 0.0658], ["C", 0.8333, 0.3333, 0.0658], ["C", 0.0, 0.6667, 0.0658], ["C", 0.0, 0.1667, 0.0658], ["Si", 0.1667, 0.5, 0.1054], ["Si", 0.3333, 0.8333, 0.1054], ["Si", 0.1667, 1.0, 0.1054], ["Si", 0.3333, 0.3333, 0.1054], ["Si", 0.5, 0.6667, 0.1054], ["Si", 0.5, 0.1667, 0.1054], ["Si", 0.6667, 0.5, 0.1054], ["Si", 0.8333, 0.8333, 0.1054], ["Si", 0.6667, 1.0, 0.1054], ["Si", 0.8333, 0.3333, 0.1054], ["Si", 0.0, 0.6667, 0.1054], ["Si", 0.0, 0.1667, 0.1054], ["C", 0.1667, 0.6667, 0.1186], ["C", 0.3333, 0.0, 0.1186], ["C", 0.1667, 0.1667, 0.1186], ["C", 0.3333, 0.5, 0.1186], ["C", 0.5, 0.8333, 0.1186], ["C", 0.5, 0.3333, 0.1186], ["C", 0.6667, 0.6667, 0.1186], ["C", 0.8333, 0.0, 0.1186], ["C", 0.6667, 0.1667, 0.1186], ["C", 0.8333, 0.5, 0.1186], ["C", 0.0, 0.8333, 0.1186], ["C", 0.0, 0.3333, 0.1186], ["Si", 0.1667, 0.6667, 0.1581], ["Si", 0.3333, 0.0, 0.1581], ["Si", 0.1667, 0.1667, 0.1581], ["Si", 0.3333, 0.5, 0.1581], ["Si", 0.5, 0.8333, 0.1581], ["Si", 0.5, 0.3333, 0.1581], ["Si", 0.6667, 0.6667, 0.1581], ["Si", 0.8333, 0.0, 0.1581], ["Si", 0.6667, 0.1667, 0.1581], ["Si", 0.8333, 0.5, 0.1581], ["Si", 0.0, 0.8333, 0.1581], ["Si", 0.0, 0.3333, 0.1581], ["C", 1.0, 0.5, 0.1712], ["C", 0.1667, 0.8333, 0.1712], ["C", 0.0, 0.0, 0.1712], ["C", 0.1667, 0.3333, 0.1712], ["C", 0.3333, 0.6667, 0.1712], ["C", 0.3333, 0.1667, 0.1712], ["C", 0.5, 0.5, 0.1712], ["C", 0.6667, 0.8333, 0.1712], ["C", 0.5, 1.0, 0.1712], ["C", 0.6667, 0.3333, 0.1712], ["C", 0.8333, 0.6667, 0.1712], ["C", 0.8333, 0.1667, 0.1712], ["Si", 1.0, 0.5, 0.2108], ["Si", 0.1667, 0.8333, 0.2108], ["Si", 0.0, 0.0, 0.2108], ["Si", 0.1667, 0.3333, 0.2108], ["Si", 0.3333, 0.6667, 0.2108], ["Si", 0.3333, 0.1667, 0.2108], ["Si", 0.5, 0.5, 0.2108], ["Si", 0.6667, 0.8333, 0.2108], ["Si", 0.5, 1.0, 0.2108], ["Si", 0.6667, 0.3333, 0.2108], ["Si", 0.8333, 0.6667, 0.2108], ["Si", 0.8333, 0.1667, 0.2108], ["C", 0.1667, 0.6667, 0.224], ["C", 0.3333, 0.0, 0.224], ["C", 0.1667, 0.1667, 0.224], ["C", 0.3333, 0.5, 0.224], ["C", 0.5, 0.8333, 0.224], ["C", 0.5, 0.3333, 0.224], ["C", 0.6667, 0.6667, 0.224], ["C", 0.8333, 0.0, 0.224], ["C", 0.6667, 0.1667, 0.224], ["C", 0.8333, 0.5, 0.224], ["C", 0.0, 0.8333, 0.224], ["C", 0.0, 0.3333, 0.224], ["H", 0.1667, 0.6667, 0.2464], ["H", 0.3333, 0.0, 0.2464], ["H", 0.1667, 0.1667, 0.2464], ["H", 0.3333, 0.5, 0.2464], ["H", 0.5, 0.8333, 0.2464], ["H", 0.5, 0.3333, 0.2464], ["H", 0.6667, 0.6667, 0.2464], ["H", 0.8333, 0.0, 0.2464], ["H", 0.6667, 0.1667, 0.2464], ["H", 0.8333, 0.5, 0.2464], ["H", 0.0, 0.8333, 0.2464], ["H", 0.0, 0.3333, 0.2464], ["O", 0.2416, 0.4333, 0.7064], ["O", 0.6086, 0.2331, 0.8177], ["Ti", 0.5225, 0.668, 0.6284], ["O", 0.5105, 0.0298, 0.7648], ["Ti", 0.8139, 0.8114, 0.9451], ["O", 0.2136, 0.8404, 0.6622], ["O", 0.9886, 0.0397, 0.7704], ["P", 0.0692, 0.7409, 0.8151], ["O", 0.6292, 0.3096, 0.6077], ["O", 0.9217, 0.0, 0.7181], ["O", 0.6021, 0.402, 0.9365], ["O", 0.1427, 0.5139, 0.6485], ["O", 0.4009, 0.4303, 0.9179], ["O", 0.3558, 0.9966, 0.715], ["Ti", 0.365, 0.0617, 0.7506], ["O", 0.5309, 0.3948, 0.7004], ["O", 0.7757, 0.1465, 0.754], ["O", 0.5195, 0.7678, 0.6611], ["O", 0.2056, 0.1444, 0.9159], ["P", 0.8319, 0.7202, 0.6397], ["P", 0.0399, 0.0627, 0.7397], ["O", 0.7486, 0.1943, 0.8615], ["O", 0.2399, 0.9354, 0.9254], ["O", 0.76, 0.4291, 0.8539], ["Ti", 0.7217, 0.8519, 0.7269], ["O", 0.6825, 0.0364, 0.802], ["P", 0.3044, 0.1011, 0.9306], ["O", 0.7209, 0.1261, 0.9235], ["O", 0.3543, 0.1733, 0.6054], ["Ti", 0.3412, 0.0074, 0.6772], ["O", 0.1132, 0.6675, 0.9261], ["O", 0.8179, 0.6682, 0.968], ["O", 0.1995, 0.3549, 0.8737], ["O", 0.4616, 0.9048, 0.8443], ["Ti", 0.0717, 0.9196, 0.7802], ["O", 0.0054, 0.498, 0.9679], ["P", 0.8054, 0.6016, 0.7606], ["O", 0.6312, 0.9308, 0.7045], ["O", 0.7631, 0.3549, 0.9036], ["Ti", 0.8794, 0.3547, 0.749], ["O", 0.1731, 0.3689, 0.6079], ["O", 0.6605, 0.8232, 0.6074], ["O", 0.6788, 0.8292, 0.9671], ["Ti", 0.1749, 0.5139, 0.8737], ["O", 0.45, 0.1577, 0.9167], ["P", 0.8538, 0.1192, 0.9332], ["O", 0.7235, 0.3254, 0.9681], ["O", 0.7556, 0.5505, 0.7911], ["Ti", 0.1002, 0.6758, 0.6362], ["O", 0.9949, 0.2381, 0.9197], ["O", 0.8376, 0.1491, 0.6079], ["O", 0.9282, 0.6594, 0.6506], ["P", 0.1088, 0.3595, 0.7256], ["O", 0.3658, 0.6738, 0.6082], ["O", 0.7009, 0.3217, 0.7251], ["O", 0.6733, 0.6333, 0.6473], ["Ti", 0.9001, 0.0599, 0.6342], ["O", 0.3201, 0.6737, 0.9663], ["O", 0.2616, 0.0371, 0.7838], ["P", 0.5902, 0.3694, 0.7278], ["O", 0.139, 0.9959, 0.7383], ["O", 0.1298, 0.8117, 0.9678], ["Ti", 0.2009, 0.3207, 0.911], ["O", 0.3164, 0.422, 0.652], ["O", 0.0057, 0.8441, 0.8172], ["O", 0.9775, 0.5881, 0.8249], ["O", 0.1635, 0.8157, 0.6081], ["O", 0.048, 0.2387, 0.6507], ["P", 0.0992, 0.7931, 0.936], ["O", 0.9023, 0.5488, 0.7482], ["P", 0.3129, 0.7712, 0.8493], ["O", 0.177, 0.3744, 0.9633], ["O", 0.6683, 0.704, 0.7098], ["O", 0.6476, 0.6514, 0.924], ["O", 0.5009, 0.9867, 0.669], ["O", 0.8406, 0.7009, 0.6069], ["O", 0.2823, 0.6233, 0.838], ["O", 0.3149, 0.1455, 0.962], ["P", 0.6504, 0.0216, 0.7701], ["O", 0.5192, 0.0562, 0.9638], ["P", 0.5427, 0.5018, 0.9354], ["O", 0.4921, 0.5153, 0.9657], ["P", 0.4885, 0.1754, 0.6194], ["O", 0.8626, 0.1518, 0.9655], ["O", 0.866, 0.7626, 0.7581], ["Ti", 0.7824, 0.4256, 0.8141], ["O", 0.4578, 0.2608, 0.7453], ["O", 0.0063, 0.5337, 0.6077], ["O", 0.8552, 0.3619, 0.7874], ["O", 0.494, 0.0396, 0.6078], ["P", 0.8099, 0.352, 0.8745], ["P", 0.165, 0.3892, 0.6403], ["O", 0.0053, 0.0333, 0.6061], ["O", 0.9779, 0.4268, 0.8711], ["Ti", 0.6181, 0.0907, 0.8332], ["Ti", 0.3437, 0.3462, 0.6867], ["O", 0.6545, 0.5165, 0.7445], ["O", 0.0964, 0.4331, 0.7522], ["O", 0.972, 0.7979, 0.9242], ["O", 0.2683, 0.1649, 0.6837], ["O", 0.7406, 0.0148, 0.6573], ["O", 0.8334, 0.975, 0.9235], ["O", 0.2662, 0.7353, 0.8794], ["O", 0.1069, 0.7535, 0.7838], ["O", 0.6306, 0.8765, 0.7609], ["Ti", 0.1639, 0.54, 0.9479], ["Ti", 0.6304, 0.229, 0.9373], ["O", 0.2078, 0.5074, 0.9114], ["O", 0.8954, 0.8785, 0.6478], ["O", 0.9771, 0.9653, 0.9663], ["O", 0.2116, 0.8192, 0.8333], ["O", 0.4668, 0.1789, 0.6499], ["P", 0.5982, 0.9223, 0.6734], ["O", 0.1364, 0.2295, 0.735], ["O", 0.9608, 0.308, 0.7125], ["O", 0.5002, 0.5145, 0.6057]]}, "structure_after_r2scan": {"lattice_angstrom": [[9.228, 5.328, 0.0], [-9.228, 5.328, 0.0], [0.0, 0.0, 47.775]], "sites_fractional": [["Si", 0.9996, 0.5029, 0.5741], ["Si", 0.1643, 0.8282, 0.5741], ["Si", 0.0002, 0.004, 0.573], ["Si", 0.1671, 0.3391, 0.5737], ["Si", 0.3374, 0.6672, 0.5743], ["Si", 0.3326, 0.1671, 0.5714], ["Si", 0.4989, 0.5009, 0.5725], ["Si", 0.6669, 0.8336, 0.5729], ["Si", 0.4983, 0.0031, 0.5729], ["Si", 0.6623, 0.3315, 0.5732], ["Si", 0.8324, 0.6719, 0.5733], ["Si", 0.8326, 0.1625, 0.5744], ["C", 0.1688, 0.6656, 0.5606], ["C", 0.3297, 0.9977, 0.5602], ["C", 0.168, 0.1714, 0.5608], ["C", 0.3327, 0.5008, 0.5599], ["C", 0.5006, 0.8372, 0.5611], ["C", 0.4995, 0.3341, 0.5597], ["C", 0.666, 0.6675, 0.5597], ["C", 0.8322, 0.9989, 0.5597], ["C", 0.6676, 0.1677, 0.5608], ["C", 0.8301, 0.5009, 0.5619], ["C", 0.0014, 0.8357, 0.5608], ["C", 0.9976, 0.3336, 0.5615], ["Si", 0.1675, 0.6663, 0.5212], ["Si", 0.3321, 0.9987, 0.5207], ["Si", 0.167, 0.1679, 0.5209], ["Si", 0.3328, 0.5001, 0.5208], ["Si", 0.4999, 0.8342, 0.5211], ["Si", 0.5001, 0.3339, 0.5205], ["Si", 0.6668, 0.667, 0.5206], ["Si", 0.8327, 0.9994, 0.5207], ["Si", 0.6672, 0.1667, 0.521], ["Si", 0.8323, 0.4998, 0.5213], ["Si", 0.0003, 0.8338, 0.5211], ["Si", 0.9996, 0.3334, 0.5214], ["C", 0.1667, 0.5, 0.5078], ["C", 0.3333, 0.8333, 0.5078], ["C", 0.1667, 1.0, 0.5078], ["C", 0.3333, 0.3333, 0.5078], ["C", 0.5, 0.6667, 0.5078], ["C", 0.5, 0.1667, 0.5078], ["C", 0.6667, 0.5, 0.5078], ["C", 0.8333, 0.8333, 0.5078], ["C", 0.6667, 1.0, 0.5078], ["C", 0.8333, 0.3333, 0.5078], ["C", 0.0, 0.6667, 0.5078], ["C", 0.0, 0.1667, 0.5078], ["Si", 0.1667, 0.5, 0.4682], ["Si", 0.3333, 0.8333, 0.4682], ["Si", 0.1667, 1.0, 0.4682], ["Si", 0.3333, 0.3333, 0.4682], ["Si", 0.5, 0.6667, 0.4682], ["Si", 0.5, 0.1667, 0.4682], ["Si", 0.6667, 0.5, 0.4682], ["Si", 0.8333, 0.8333, 0.4682], ["Si", 0.6667, 1.0, 0.4682], ["Si", 0.8333, 0.3333, 0.4682], ["Si", 0.0, 0.6667, 0.4682], ["Si", 0.0, 0.1667, 0.4682], ["C", 0.1667, 0.6667, 0.455], ["C", 0.3333, 0.0, 0.455], ["C", 0.1667, 0.1667, 0.455], ["C", 0.3333, 0.5, 0.455], ["C", 0.5, 0.8333, 0.455], ["C", 0.5, 0.3333, 0.455], ["C", 0.6667, 0.6667, 0.455], ["C", 0.8333, 0.0, 0.455], ["C", 0.6667, 0.1667, 0.455], ["C", 0.8333, 0.5, 0.455], ["C", 0.0, 0.8333, 0.455], ["C", 0.0, 0.3333, 0.455], ["Si", 0.1667, 0.6667, 0.4155], ["Si", 0.3333, 0.0, 0.4155], ["Si", 0.1667, 0.1667, 0.4155], ["Si", 0.3333, 0.5, 0.4155], ["Si", 0.5, 0.8333, 0.4155], ["Si", 0.5, 0.3333, 0.4155], ["Si", 0.6667, 0.6667, 0.4155], ["Si", 0.8333, 0.0, 0.4155], ["Si", 0.6667, 0.1667, 0.4155], ["Si", 0.8333, 0.5, 0.4155], ["Si", 0.0, 0.8333, 0.4155], ["Si", 0.0, 0.3333, 0.4155], ["C", 1.0, 0.5, 0.4024], ["C", 0.1667, 0.8333, 0.4024], ["C", 0.0, 0.0, 0.4024], ["C", 0.1667, 0.3333, 0.4024], ["C", 0.3333, 0.6667, 0.4024], ["C", 0.3333, 0.1667, 0.4024], ["C", 0.5, 0.5, 0.4024], ["C", 0.6667, 0.8333, 0.4024], ["C", 0.5, 1.0, 0.4024], ["C", 0.6667, 0.3333, 0.4024], ["C", 0.8333, 0.6667, 0.4024], ["C", 0.8333, 0.1667, 0.4024], ["Si", 1.0, 0.5, 0.3628], ["Si", 0.1667, 0.8333, 0.3628], ["Si", 0.0, 0.0, 0.3628], ["Si", 0.1667, 0.3333, 0.3628], ["Si", 0.3333, 0.6667, 0.3628], ["Si", 0.3333, 0.1667, 0.3628], ["Si", 0.5, 0.5, 0.3628], ["Si", 0.6667, 0.8333, 0.3628], ["Si", 0.5, 1.0, 0.3628], ["Si", 0.6667, 0.3333, 0.3628], ["Si", 0.8333, 0.6667, 0.3628], ["Si", 0.8333, 0.1667, 0.3628], ["C", 0.1667, 0.6667, 0.3496], ["C", 0.3333, 0.0, 0.3496], ["C", 0.1667, 0.1667, 0.3496], ["C", 0.3333, 0.5, 0.3496], ["C", 0.5, 0.8333, 0.3496], ["C", 0.5, 0.3333, 0.3496], ["C", 0.6667, 0.6667, 0.3496], ["C", 0.8333, 0.0, 0.3496], ["C", 0.6667, 0.1667, 0.3496], ["C", 0.8333, 0.5, 0.3496], ["C", 0.0, 0.8333, 0.3496], ["C", 0.0, 0.3333, 0.3496], ["H", 0.1667, 0.6667, 0.3272], ["H", 0.3333, 0.0, 0.3272], ["H", 0.1667, 0.1667, 0.3272], ["H", 0.3333, 0.5, 0.3272], ["H", 0.5, 0.8333, 0.3272], ["H", 0.5, 0.3333, 0.3272], ["H", 0.6667, 0.6667, 0.3272], ["H", 0.8333, 0.0, 0.3272], ["H", 0.6667, 0.1667, 0.3272], ["H", 0.8333, 0.5, 0.3272], ["H", 0.0, 0.8333, 0.3272], ["H", 0.0, 0.3333, 0.3272], ["Si", 0.9999, 0.4991, 0.0021], ["Si", 0.1594, 0.8278, 0.0017], ["Si", 0.9958, 0.9932, 0.9999], ["Si", 0.1696, 0.3399, 0.998], ["Si", 0.3348, 0.6707, 0.0011], ["Si", 0.3301, 0.1614, 0.998], ["Si", 0.5019, 0.5032, 0.0001], ["Si", 0.6681, 0.8324, 0.0008], ["Si", 0.5056, 0.0106, 0.9973], ["Si", 0.6785, 0.3328, 0.0005], ["Si", 0.831, 0.6662, 0.0018], ["Si", 0.8382, 0.1624, 0.0003], ["C", 0.167, 0.6666, 0.0144], ["C", 0.3318, 0.998, 0.0116], ["C", 0.1669, 0.1681, 0.0105], ["C", 0.3352, 0.5019, 0.0131], ["C", 0.5019, 0.8392, 0.0116], ["C", 0.5021, 0.3307, 0.0101], ["C", 0.6643, 0.665, 0.0146], ["C", 0.8341, 0.9981, 0.0142], ["C", 0.6714, 0.1647, 0.0137], ["C", 0.8352, 0.5016, 0.0142], ["C", 0.9988, 0.8318, 0.0149], ["C", 0.0014, 0.3317, 0.0131], ["Si", 0.1666, 0.6667, 0.0532], ["Si", 0.3332, 0.9997, 0.052], ["Si", 0.1666, 0.1671, 0.0516], ["Si", 0.3334, 0.5002, 0.0525], ["Si", 0.5006, 0.8352, 0.052], ["Si", 0.5002, 0.3325, 0.0517], ["Si", 0.6659, 0.6664, 0.0532], ["Si", 0.8334, 0.9995, 0.0529], ["Si", 0.6676, 0.1655, 0.0526], ["Si", 0.8336, 0.5002, 0.0532], ["Si", 0.9994, 0.8331, 0.0533], ["Si", 0.0003, 0.3325, 0.0526], ["C", 0.1667, 0.5, 0.0658], ["C", 0.3333, 0.8333, 0.0658], ["C", 0.1667, 1.0, 0.0658], ["C", 0.3333, 0.3333, 0.0658], ["C", 0.5, 0.6667, 0.0658], ["C", 0.5, 0.1667, 0.0658], ["C", 0.6667, 0.5, 0.0658], ["C", 0.8333, 0.8333, 0.0658], ["C", 0.6667, 1.0, 0.0658], ["C", 0.8333, 0.3333, 0.0658], ["C", 0.0, 0.6667, 0.0658], ["C", 0.0, 0.1667, 0.0658], ["Si", 0.1667, 0.5, 0.1054], ["Si", 0.3333, 0.8333, 0.1054], ["Si", 0.1667, 1.0, 0.1054], ["Si", 0.3333, 0.3333, 0.1054], ["Si", 0.5, 0.6667, 0.1054], ["Si", 0.5, 0.1667, 0.1054], ["Si", 0.6667, 0.5, 0.1054], ["Si", 0.8333, 0.8333, 0.1054], ["Si", 0.6667, 1.0, 0.1054], ["Si", 0.8333, 0.3333, 0.1054], ["Si", 0.0, 0.6667, 0.1054], ["Si", 0.0, 0.1667, 0.1054], ["C", 0.1667, 0.6667, 0.1186], ["C", 0.3333, 0.0, 0.1186], ["C", 0.1667, 0.1667, 0.1186], ["C", 0.3333, 0.5, 0.1186], ["C", 0.5, 0.8333, 0.1186], ["C", 0.5, 0.3333, 0.1186], ["C", 0.6667, 0.6667, 0.1186], ["C", 0.8333, 0.0, 0.1186], ["C", 0.6667, 0.1667, 0.1186], ["C", 0.8333, 0.5, 0.1186], ["C", 0.0, 0.8333, 0.1186], ["C", 0.0, 0.3333, 0.1186], ["Si", 0.1667, 0.6667, 0.1581], ["Si", 0.3333, 0.0, 0.1581], ["Si", 0.1667, 0.1667, 0.1581], ["Si", 0.3333, 0.5, 0.1581], ["Si", 0.5, 0.8333, 0.1581], ["Si", 0.5, 0.3333, 0.1581], ["Si", 0.6667, 0.6667, 0.1581], ["Si", 0.8333, 0.0, 0.1581], ["Si", 0.6667, 0.1667, 0.1581], ["Si", 0.8333, 0.5, 0.1581], ["Si", 0.0, 0.8333, 0.1581], ["Si", 0.0, 0.3333, 0.1581], ["C", 1.0, 0.5, 0.1712], ["C", 0.1667, 0.8333, 0.1712], ["C", 0.0, 0.0, 0.1712], ["C", 0.1667, 0.3333, 0.1712], ["C", 0.3333, 0.6667, 0.1712], ["C", 0.3333, 0.1667, 0.1712], ["C", 0.5, 0.5, 0.1712], ["C", 0.6667, 0.8333, 0.1712], ["C", 0.5, 1.0, 0.1712], ["C", 0.6667, 0.3333, 0.1712], ["C", 0.8333, 0.6667, 0.1712], ["C", 0.8333, 0.1667, 0.1712], ["Si", 1.0, 0.5, 0.2108], ["Si", 0.1667, 0.8333, 0.2108], ["Si", 0.0, 0.0, 0.2108], ["Si", 0.1667, 0.3333, 0.2108], ["Si", 0.3333, 0.6667, 0.2108], ["Si", 0.3333, 0.1667, 0.2108], ["Si", 0.5, 0.5, 0.2108], ["Si", 0.6667, 0.8333, 0.2108], ["Si", 0.5, 1.0, 0.2108], ["Si", 0.6667, 0.3333, 0.2108], ["Si", 0.8333, 0.6667, 0.2108], ["Si", 0.8333, 0.1667, 0.2108], ["C", 0.1667, 0.6667, 0.224], ["C", 0.3333, 0.0, 0.224], ["C", 0.1667, 0.1667, 0.224], ["C", 0.3333, 0.5, 0.224], ["C", 0.5, 0.8333, 0.224], ["C", 0.5, 0.3333, 0.224], ["C", 0.6667, 0.6667, 0.224], ["C", 0.8333, 0.0, 0.224], ["C", 0.6667, 0.1667, 0.224], ["C", 0.8333, 0.5, 0.224], ["C", 0.0, 0.8333, 0.224], ["C", 0.0, 0.3333, 0.224], ["H", 0.1667, 0.6667, 0.2464], ["H", 0.3333, 0.0, 0.2464], ["H", 0.1667, 0.1667, 0.2464], ["H", 0.3333, 0.5, 0.2464], ["H", 0.5, 0.8333, 0.2464], ["H", 0.5, 0.3333, 0.2464], ["H", 0.6667, 0.6667, 0.2464], ["H", 0.8333, 0.0, 0.2464], ["H", 0.6667, 0.1667, 0.2464], ["H", 0.8333, 0.5, 0.2464], ["H", 0.0, 0.8333, 0.2464], ["H", 0.0, 0.3333, 0.2464], ["O", 0.209, 0.3644, 0.7075], ["O", 0.5955, 0.2109, 0.8176], ["Ti", 0.5226, 0.6667, 0.6277], ["O", 0.4717, 0.9688, 0.7654], ["Ti", 0.8173, 0.8123, 0.9457], ["O", 0.2198, 0.8207, 0.6614], ["O", 0.9458, 0.9742, 0.7718], ["P", 0.0867, 0.6915, 0.8073], ["O", 0.6266, 0.3017, 0.6084], ["O", 0.8804, 0.9177, 0.719], ["O", 0.6041, 0.401, 0.9381], ["O", 0.1416, 0.5025, 0.6488], ["O", 0.402, 0.4258, 0.9187], ["O", 0.3183, 0.9457, 0.7151], ["Ti", 0.3203, 0.99, 0.7508], ["O", 0.5021, 0.3343, 0.7011], ["O", 0.7393, 0.0856, 0.754], ["O", 0.5069, 0.7555, 0.6607], ["O", 0.2008, 0.1373, 0.9169], ["P", 0.8316, 0.7148, 0.6397], ["P", 0.994, 0.9873, 0.7408], ["O", 0.7415, 0.1788, 0.8597], ["O", 0.2437, 0.9332, 0.926], ["O", 0.7786, 0.4238, 0.8497], ["Ti", 0.6705, 0.7693, 0.7295], ["O", 0.6462, 0.9886, 0.8027], ["P", 0.3043, 0.098, 0.9312], ["O", 0.73, 0.1356, 0.9238], ["O", 0.3529, 0.1668, 0.6061], ["Ti", 0.3352, 0.9847, 0.6771], ["O", 0.1197, 0.6674, 0.9254], ["O", 0.8185, 0.6689, 0.9684], ["O", 0.1935, 0.3394, 0.8744], ["O", 0.4411, 0.9036, 0.8498], ["Ti", 0.0647, 0.8993, 0.7862], ["O", 0.0097, 0.4998, 0.968], ["P", 0.7662, 0.5441, 0.7579], ["O", 0.6289, 0.8891, 0.7054], ["O", 0.7393, 0.3428, 0.8996], ["Ti", 0.8427, 0.2931, 0.7471], ["O", 0.1703, 0.3585, 0.6082], ["O", 0.662, 0.822, 0.6076], ["O", 0.6809, 0.8289, 0.9673], ["Ti", 0.1726, 0.4994, 0.8743], ["O", 0.4492, 0.159, 0.9171], ["P", 0.8586, 0.1219, 0.9338], ["O", 0.7273, 0.3236, 0.9684], ["O", 0.7509, 0.5222, 0.7903], ["Ti", 0.0951, 0.6622, 0.6353], ["O", 0.002, 0.2429, 0.9213], ["O", 0.8295, 0.1407, 0.6083], ["O", 0.9277, 0.6531, 0.6509], ["P", 0.0702, 0.2874, 0.7253], ["O", 0.3655, 0.6697, 0.6082], ["O", 0.6601, 0.2514, 0.7259], ["O", 0.6742, 0.6325, 0.6485], ["Ti", 0.8919, 0.0505, 0.6339], ["O", 0.318, 0.6712, 0.9667], ["O", 0.2451, 0.0225, 0.7871], ["P", 0.5483, 0.2973, 0.7286], ["O", 0.1003, 0.9283, 0.7425], ["O", 0.1278, 0.8067, 0.9677], ["Ti", 0.2039, 0.3148, 0.9117], ["O", 0.305, 0.3972, 0.6529], ["O", 0.028, 0.7871, 0.8196], ["O", 0.9984, 0.5335, 0.8138], ["O", 0.1582, 0.8064, 0.6083], ["O", 0.0377, 0.2264, 0.6509], ["P", 0.1014, 0.7898, 0.9358], ["O", 0.8642, 0.4937, 0.7452], ["P", 0.3093, 0.7504, 0.8477], ["O", 0.1792, 0.3745, 0.9638], ["O", 0.5618, 0.6154, 0.7144], ["O", 0.6491, 0.6497, 0.9242], ["O", 0.5067, 0.9799, 0.6751], ["O", 0.8364, 0.6914, 0.6072], ["O", 0.3398, 0.6245, 0.8482], ["O", 0.3142, 0.1427, 0.9624], ["P", 0.6145, 0.9655, 0.7708], ["O", 0.5201, 0.0577, 0.9641], ["P", 0.5454, 0.5013, 0.936], ["O", 0.4933, 0.5162, 0.9659], ["P", 0.4863, 0.1659, 0.6196], ["O", 0.8643, 0.1501, 0.9661], ["O", 0.7956, 0.6935, 0.7516], ["Ti", 0.7784, 0.3943, 0.8115], ["O", 0.4124, 0.1877, 0.7448], ["O", 0.0019, 0.5216, 0.6078], ["O", 0.8242, 0.3057, 0.7843], ["O", 0.4914, 0.0307, 0.6079], ["P", 0.8062, 0.3378, 0.873], ["P", 0.1592, 0.3751, 0.6404], ["O", 0.0012, 0.028, 0.6063], ["O", 0.9711, 0.4006, 0.8729], ["Ti", 0.6024, 0.069, 0.8335], ["Ti", 0.324, 0.3063, 0.6859], ["O", 0.6054, 0.4342, 0.7479], ["O", 0.059, 0.3625, 0.7517], ["O", 0.9742, 0.7954, 0.9243], ["O", 0.2462, 0.1243, 0.682], ["O", 0.7356, 0.9982, 0.6588], ["O", 0.8369, 0.9783, 0.9237], ["O", 0.189, 0.7063, 0.8687], ["O", 0.101, 0.7367, 0.7761], ["O", 0.5939, 0.8187, 0.7626], ["Ti", 0.1656, 0.5368, 0.948], ["Ti", 0.6283, 0.2251, 0.9382], ["O", 0.2163, 0.5102, 0.9104], ["O", 0.898, 0.8733, 0.6476], ["O", 0.9773, 0.9639, 0.9667], ["O", 0.2489, 0.7558, 0.8171], ["O", 0.4653, 0.1616, 0.6503], ["P", 0.5958, 0.9037, 0.6753], ["O", 0.0891, 0.1534, 0.7347], ["O", 0.9265, 0.2434, 0.7112], ["O", 0.4997, 0.5105, 0.6063]]}, "definitions": "The barrier for holes is the channel's valence edge less the insulator's, and that for electrons is the insulator's conduction edge less the channel's. By our own rule, the glass's valence edge passes over one filled level for every 20 anions, which in oxides usually puts it 0.2 to 0.7 eV under the highest, and with nitrogen can put it further. Its conduction edge passes over up to as many empty levels that are spread over fewer than ten atoms.", "run_times": ["r²SCAN and HSE06 on the channel's crystal (8 atoms): 8 s on 16 vCPUs (Intel Xeon).", "melt, quench and vibrations of the glass with PET-MAD, 6 runs (104 atoms): 1,196 to 1,385 s each on 4 vCPUs (Intel Xeon).", "r²SCAN relaxation of the glass in the DFT code, 6 runs (104 atoms): 151 to 1,055 s each on 16 vCPUs (AMD EPYC, Intel Xeon).", "levels of the glass in the DFT code, once with HSE06 and twice with dielectric-dependent PBE0, 6 runs (104 atoms): 420 to 605 s each on 16 vCPUs (AMD EPYC, Intel Xeon).", "melt and quench of the insulator on the channel with PET-MAD, 10 runs (284 atoms): 857 to 1,917 s each on 16 vCPUs (AMD EPYC, Intel Xeon).", "r²SCAN relaxation of the stack in the DFT code, 10 runs (380 atoms): 222 to 725 s each on 16 vCPUs (AMD EPYC, Intel Xeon)."]}